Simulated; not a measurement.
{"formula": "MnNb3Se6", "space_group": "P6_322", "property": "surface energy and work function", "of": {"face": "(1 0 -1 1)", "terminations": ["Se, with Nb at 0.58 Å and Se at 0.81 Å beneath it as cut", "Se, with Nb at 0.59 Å and Se at 0.76 Å beneath it as cut"]}, "method": {"name": "r²SCAN on a slab", "program": "dft", "known_error": "In our r²SCAN tests on four faces of Fe and Ni, work functions were 0.25 to 1.0 eV too low, and Fe's mean surface energy matched measurement; other magnets' are untested."}, "notes": ["The slab was started in the crystal's magnetic order, and no other was tried at the face.", "The surface stress is rough: in our test on one face of a metal, it went from 0.8 to 1.9 N/m with the mesh and the thickness.", "The moments are sizes, for each element's outermost atoms, however deep those lie. Each is within a sphere whose radius is about 0.4 of its atom's shortest bond, so a change in that bond at the face changes the value by that alone.", "The cut isn't flat, but goes round some atoms.", "The slab's two sides differ, so its energy and stress are their means, and any pair of numbers is in the order of the terminations.", "The slab is bare and stoichiometric. A learned potential (PET-OMat) chose its cut and starting positions, from which r²SCAN relaxed it, with its middle held. A reconstruction may have been missed, and no other thickness was tried.", "The remaining notes are on the crystal's structure and ground state.", "Without a U, r²SCAN can turn an insulating sulfide or selenide with moments into a metal, as r²SCAN did GaV₄S₈ in our tests, though most such metals had no gap in HSE06 either.", "r²SCAN can give a metal moments that are too large, or that the real one lacks, and can choose the wrong order."], "structure": {"cell": {"a": 6.076, "c": 13.158}, "sites": [["Mn", "2c", "1/3", "2/3", 0.25], ["Nb", "2a", 0, 0, 0], ["Nb", "4f", "1/3", "2/3", 0.0008], ["Se", "12i", 0.006, 0.3337, 0.8744]], "relaxed_in": "r²SCAN", "starting_structure": "a calculated one from the Materials Cloud three-dimensional crystals database, as copied in the data set Massive Atomic Diversity", "slab": {"atoms": 60, "thickness_A": 14.7, "surface_cell": {"a": 6.08, "b": 14.49, "gamma": 77.9}}}, "values": {"mean_surface_energy_J_per_m2": 1.07, "work_function_eV": [4.58, 4.56], "mean_tensile_surface_stress_averaged_over_directions_N_per_m": 0.2, "outer_atoms_move_out_from_slab_middle_A": [{"Se": 0.08}, {"Se": 0.07}], "moment_within_spheres_of_topmost_atoms_μB": [{"Mn": 4.16}, {"Mn": 4.17}], "their_moment_within_spheres_in_the_crystal_μB": [{"Mn": 4.22}, {"Mn": 4.22}]}, "ground_state": {"method": "r²SCAN", "program": "dft", "energy_above_hull_meV_per_atom": 0, "magnetic_order": "ferromagnetic"}, "notes_on_the_results": {"notes": ["The cut breaks 9.3 Nb–Nb (3.51 Å), 9.3 Nb–Se (2.60 to 2.64 Å) and 3.5 Mn–Se (2.63 Å) bonds per nm², for the two new faces together.", "Another cut of this face gives 1.07 J/m², as the mean of its two sides."]}, "run_times": {"this_property": ["The learned potential PET-OMat, first guess at the structure, which DFT may not use (20 atoms): 9 s on 4 vCPUs (Intel Xeon).", "The learned potential PET-OMat, screening and relaxations of candidate slabs, 3 runs (at most 96 atoms): from 39 s (1 face) to 1.9 min (9 faces) on 16 vCPUs, summing to 3.5 min.", "r²SCAN relaxation in a fixed cell, 6 runs (spin-polarised, cell with vacuum): from 3.1 min (20 atoms, 36 k-points, 4 steps) to 16 min (60 atoms, 18 k-points, 7 steps) on 16 vCPUs, summing to 43 min.", "r²SCAN single point, 10 runs (spin-polarised): from 2.1 min (20 atoms, 405 k-points) to 9.7 min (60 atoms, 36 k-points, cell with vacuum) on 16 vCPUs (Intel Xeon), summing to 55 min.", "Together these used 27 vCPU-hours.", "These runs were for 6 cuts of its faces together."]}}